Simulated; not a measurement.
{"formula": "Ga7AlO12", "space_group": "P-1", "property": "Seebeck coefficient against doping and temperature", "of": {"carriers": "electrons"}, "method": {"name": "Boltzmann equation at a constant relaxation time, on r²SCAN's bands with spin–orbit coupling", "program": "The DFT code and BoltzTraP2 26.3.1"}, "notes": ["BoltzTraP2 interpolated the bands from 263 k-points that symmetry leaves distinct, and misses further points near the edges by about 2 meV.", "Each mass is that of one parabolic band with as many electrons and the same conductivity or Seebeck coefficient.", "The values without an axis are for grains of all orientations side by side. In so low a symmetry the axes are the conductivity's principal ones, which are found anew at each doping and temperature.", "While one sign of carrier conducts, the coefficient depends on how the relaxation time changes with energy, and not on its length. The second set of values has scattering in proportion to the density of states, which in doped crystals missed measurements by more, nearly always falling short, and sometimes had the wrong sign.", "The highest power factor is sought among the dopings of 10¹⁷ to 10²¹ per cm³ that give the coefficient the carriers' own sign, and leave the Fermi level within 0.5 eV of the gap.", "Doping only moves the Fermi level in the static crystal's bands, which is crude at 10²¹ per cm³. Phonon drag and polarons are left out, and whether the crystal can be so doped or so heated isn't calculated.", "The remaining notes are on the crystal's structure and ground state.", "The gap in r²SCAN is typically 20 to 30% too narrow, by our tests."], "caution": "Some of these results are doubtful; see the notes after them.", "values": {"net_doping_per_cm3": [1e+18, 1e+19, 1e+20, 1e+21], "seebeck_coefficient_microvolt_per_K": {"300 K": [-332, -150, -41, null], "600 K": [-422, -230, -79, null], "900 K": [-476, -281, -113, null]}, "seebeck_coefficient_with_scattering_by_density_of_states_microvolt_per_K": {"300 K": [-283, -112, -23, null], "600 K": [-372, -184, -48, null], "900 K": [-424, -231, -72, null]}, "seebeck_coefficient_by_axis_microvolt_per_K": {"best conducting": {"300 K": [-332, -150, -41, null], "600 K": [-422, -230, -79, null], "900 K": [-476, -281, -112, null]}, "second": {"300 K": [-332, -150, -41, null], "600 K": [-422, -230, -79, null], "900 K": [-475, -281, -112, null]}, "third": {"300 K": [-332, -150, -41, null], "600 K": [-422, -230, -80, null], "900 K": [-476, -281, -113, null]}}, "conductivity_over_relaxation_time_1e18_per_ohm_m_s": {"300 K": [0.097, 0.96, 8.8, null], "600 K": [0.094, 0.93, 8.6, null], "900 K": [0.091, 0.9, 8.4, null]}, "conductivity_over_relaxation_time_by_axis_1e18_per_ohm_m_s": {"best conducting": {"300 K": [0.1, 0.99, 9.1, null], "600 K": [0.097, 0.96, 8.9, null], "900 K": [0.094, 0.93, 8.7, null]}, "second": {"300 K": [0.096, 0.95, 8.6, null], "600 K": [0.093, 0.92, 8.5, null], "900 K": [0.09, 0.89, 8.3, null]}, "third": {"300 K": [0.095, 0.94, 8.6, null], "600 K": [0.092, 0.91, 8.5, null], "900 K": [0.089, 0.88, 8.3, null]}}, "fermi_level_above_the_conduction_band_bottom_eV": {"300 K": [-0.03, 0.05, 0.26, null], "600 K": [-0.12, 0.01, 0.25, null], "900 K": [-0.23, -0.04, 0.23, null]}, "conductivity_mass_in_electron_masses": {"300 K": [0.29, 0.29, 0.32, null], "600 K": [0.3, 0.3, 0.33, null], "900 K": [0.31, 0.31, 0.33, null]}, "seebeck_mass_in_electron_masses": {"300 K": [0.28, 0.28, 0.3, null], "600 K": [0.29, 0.29, 0.3, null], "900 K": [0.29, 0.29, 0.3, null]}, "highest_power_factor_over_relaxation_time_1e10_W_per_m_K2_s": {"300 K": 2.2, "600 K": 6.1, "900 K": 11}, "doping_at_that_power_factor_per_cm3": {"300 K": 1e+19, "600 K": 4e+19, "900 K": 7e+19}, "seebeck_coefficient_at_that_power_factor_microvolt_per_K": {"300 K": -130, "600 K": -132, "900 K": -136}, "gap_of_these_bands_eV": 3.23}, "structure": {"cell": {"a": 7.48, "b": 7.593, "c": 8.363, "alpha": 72.73, "beta": 75.3, "gamma": 67.4}, "sites": [["Ga", "2i", 0.0273, 0.291, 0.2881], ["Ga", "2i", 0.0935, 0.0899, 0.7048], ["Ga", "2i", 0.1635, 0.6586, 0.0444], ["Ga", "2i", 0.2259, 0.4576, 0.4614], ["Ga", "2i", 0.2768, 0.0415, 0.0368], ["Ga", "2i", 0.3427, 0.8434, 0.4545], ["Ga", "2i", 0.4102, 0.4113, 0.7969], ["Al", "2i", 0.4709, 0.21, 0.2102], ["O", "2i", 0.0376, 0.3103, 0.5267], ["O", "2i", 0.0516, 0.276, 0.0557], ["O", "2i", 0.1235, 0.8831, 0.618], ["O", "2i", 0.1249, 0.8677, 0.1315], ["O", "2i", 0.197, 0.4721, 0.6954], ["O", "2i", 0.2207, 0.4358, 0.2195], ["O", "2i", 0.2924, 0.0622, 0.2753], ["O", "2i", 0.3099, 0.0189, 0.8047], ["O", "2i", 0.3752, 0.6338, 0.3697], ["O", "2i", 0.3802, 0.6229, 0.878], ["O", "2i", 0.4496, 0.2231, 0.4359], ["O", "2i", 0.4619, 0.1936, 0.9779]], "relaxed_in": "r²SCAN", "starting_structure": "an ordered model of a disordered alloy, made by putting other elements into a structure from the Materials Project or the Crystallography Open Database and relaxing it with the learned potential PET-OMat"}, "ground_state": {"method": "r²SCAN", "program": "dft", "energy_above_hull_meV_per_atom": 2, "magnetic_order": "none"}, "notes_on_the_results": {"notes": ["The bands have a gap of 3.23 eV, against a gap of 3.23 eV without spin–orbit coupling.", "Within 0.3 eV of their bottom, the conduction bands have minima at Γ (one valley).", "A null Seebeck coefficient at one doping is where the Fermi level would lie over 0.5 eV beyond the gap, which wasn't calculated."], "on_the_method": {"known_error": "In our only tests with gaps over 1 eV in r²SCAN, on three oxides and TiCoSb, whose gaps reach 2.2 eV, it fell short of all 14 measured coefficients, typically by a third."}}, "run_times": {"this_property": ["r²SCAN+SOC single point with band energies, 4 runs (40 atoms, 3×3×3 k-mesh): from 77 s (bands at 51 k-points) to 1.9 min (bands at 89 k-points) on 16 vCPUs (AMD EPYC), summing to 6.5 min.", "BoltzTraP2, band interpolation and Boltzmann transport (40 atoms, 20 bands, 263 irreducible k-points): 6 s on 4 vCPUs (AMD EPYC).", "BoltzTraP2, band interpolation and search for valleys (40 atoms, 20 bands, 263 irreducible k-points): 3 s on 4 vCPUs (AMD EPYC).", "Together these used 1.7 vCPU-hours."]}}